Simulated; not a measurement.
{"formula": "La6Au5In", "space_group": "Immm", "property": "relaxed structure and formation energy", "method": {"name": "r²SCAN", "program": "our DFT code", "known_error": "On alloys and other crystals with few anions or none in our tests, it missed measured formation enthalpies by 0.05 eV per atom and volumes by 1.5% on average. Its competing phases and elements may have used any of our builds. Put on one zero, their energies agreed within 0.13 meV per atom in nine of ten, but about one magnetic run in fifty ended in another state."}, "notes": ["A learned potential took the relaxation's first steps, and DFT finished it. No distortion of lower symmetry was looked for, except any that an order of spins or orbitals brings, so the crystal may be unstable against one.", "The values with spin–orbit coupling rest on a further run, with no atom moved. All the others leave it out. In our tests on six compounds, our DFT code and VASP differed by 0.01 eV per atom on average in the coupling's effect on the formation energy.", "The hull is built from a list of measured and predicted phases of these elements, in the same method. Most of those were relaxed by a learned potential and then loosely by DFT, which in a few left the potential's cell as it was.", "In our tests the cohesive energies of 22 transition metals missed by 0.4 eV per atom on average, and a compound carries its elements' errors in proportion.", "The states at the Fermi level are averaged over about 0.1 eV.", "A label such as La1 counts that element's sites, in the structure's order.", "The formation energy is relative to double hcp La, fcc Au and tetragonal In.", "Our list of phases has no other structure of this formula, so none was compared."], "values": {"formation_energy_eV_per_atom": -0.795, "energy_above_hull_meV_per_atom": 65, "cohesive_energy_eV_per_atom": 4.39, "band_gap_eV": 0.0, "states_at_fermi_level_per_eV_per_atom": 0.72, "unenhanced_sommerfeld_coefficient_mJ_per_K2_per_mol_of_atoms": 1.7, "density_g_per_cm3": 9.75, "volume_Å3_per_atom": 27.44, "magnetic_order": "none", "formation_energy_with_spin_orbit_eV_per_atom": -0.81, "band_gap_with_spin_orbit_eV": 0.0, "states_at_fermi_level_with_spin_orbit_per_eV_per_atom": 0.7, "dimensions_of_bonding": 3, "is_polar": false, "nearest_neighbours_Å": {"La–Au": 3.15, "La–In": 3.35}, "neighbours": {"La1": "6 Au (2 at 3.15, 2 at 3.20 and 2 at 3.27 Å), 2 In at 3.35 Å and 5 La (1 at 3.58 and 4 at 3.85 Å)", "La2": "7 Au at 3.22 to 3.47 Å, 1 In at 3.39 Å and 6 La at 3.66 to 3.89 Å", "Au1": "8 La (4 at 3.20 and 4 at 3.36 Å)", "Au2": "8 La (2 at 3.22, 4 at 3.26 and 2 at 3.27 Å) [cube]", "Au3": "8 La (2 at 3.15, 4 at 3.31 and 2 at 3.47 Å) and 2 In at 3.58 Å", "In": "8 La (4 at 3.35 and 4 at 3.39 Å) and 4 Au at 3.58 Å"}, "shortest_distances_of_other_pairs_Å": {"Au–Au": 3.81}, "lowest_mixture_of_other_formulas": [{"formula": "LaAu", "space_group": "Cmcm", "share_of_atoms": 0.833, "formation_energy_eV_per_atom": -0.9, "structure_is_from": "the Materials Project"}, {"formula": "LaIn", "space_group": "I4/mmm", "share_of_atoms": 0.167, "formation_energy_eV_per_atom": -0.66, "structure_is_from": "our own calculations"}], "energy_above_that_mixture_meV_per_atom": 65}, "structure": {"cell": {"a": 5.31, "b": 7.671, "c": 16.168}, "sites": [["La", "4g", 0, 0.2335, 0], ["La", "8l", 0, 0.2536, 0.328], ["Au", "2b", 0, 0.5, 0.5], ["Au", "4i", 0, 0, 0.1693], ["Au", "4j", 0.5, 0, 0.3518], ["In", "2c", 0.5, 0.5, 0]], "relaxed_in": "r²SCAN", "before_relaxation": {"source": "a calculated one from the Alexandria database", "space_group": "Immm", "cell": {"a": 5.328, "b": 7.69, "c": 16.167}, "sites": [["La", "4g", 0, 0.2336, 0], ["La", "8l", 0, 0.2545, 0.3279], ["Au", "2b", 0, 0.5, 0.5], ["Au", "4i", 0, 0, 0.1691], ["Au", "4j", 0.5, 0, 0.3502], ["In", "2c", 0.5, 0.5, 0]]}}, "notes_on_the_results": {"notes": ["No lower state came from starting with parallel or opposed spins."]}, "run_times": {"relaxation_and_ground_state": ["The learned potential PET-MAD, first guess at the structure, which DFT may not use (12 atoms): 13 s on 4 vCPUs (AMD EPYC).", "Our DFT code, r²SCAN single point, 8 runs (12 atoms): from 31 s to 89 s (both of those: 120 k-points, spin-polarised, light settings) on 4 vCPUs, summing to 6.5 min.", "Our DFT code, r²SCAN single point, 3 runs: from 11 s (12 atoms, 320 k-points) to 23 s (24 atoms, 60 k-points, spin-polarised, light settings) on 16 vCPUs (AMD EPYC), summing to 46 s.", "Our DFT code, r²SCAN relaxation, 2 runs (12 atoms): 14 s (135 k-points, 5 steps) and 21 s (320 k-points, 4 steps) on 16 vCPUs (AMD EPYC).", "Our DFT code, r²SCAN single point with band energies (12 atoms, 135 k-points, bands at 136 k-points): 25 s on 16 vCPUs (AMD EPYC).", "Our DFT code, r²SCAN single point with density of states (12 atoms, 72 k-points, 576-point k-mesh for the density of states): 19 s on 16 vCPUs (Intel Xeon).", "Our DFT code, r²SCAN+SOC single point with density of states (12 atoms, 72 k-points, 576-point k-mesh for the density of states): 78 s on 16 vCPUs (AMD EPYC).", "Together these used 81 vCPU-minutes."]}}